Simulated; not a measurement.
{"formula": "AgGaS2", "space_group": "I-42d", "property": "the elastic constants, and the bulk, shear and Young's moduli", "method": {"name": "small strains, starting from the crystal as relaxed in optB86b-vdW", "program": "VASP 6.6.1", "run_in": "optB86b-vdW", "as_run": ["VASP strained the relaxed crystal, in optB86b-vdW."], "in_general": "The cell is strained slightly along each independent direction, its atoms are relaxed, and the elastic constants are read from the stresses, in the ground state's own method and magnetic order. The moduli are Hill's means for a dense polycrystal at 0 K. They say how a perfect crystal gives at first, and nothing of when it yields or breaks. Our DFT code, VASP or ABINIT gives the forces and stresses, and our own scripts fit the constants to them. Outside our DFT code they also relax the atoms, and they correct VASP's stress for its cutoff."}, "notes": ["VASP strained the relaxed crystal, in optB86b-vdW."], "structure": {"cell": {"a": 5.75, "c": 10.445}, "sites": [["Ag", "4a", 0, 0, 0], ["Ga", "4b", 0, 0, 0.5], ["S", "8d", 0.2848, 0.25, 0.125]], "relaxed_in": "optB86b-vdW", "starting_structure": "a measured one from the Crystallography Open Database"}, "values": {"bulk_modulus_in_GPa": 66, "shear_modulus_in_GPa": 17, "Young's_modulus_in_GPa": 48}, "notes_on_the_results": {"notes": ["Elastic constants in GPa (atoms relaxed under strains of about 1%, x along a and y in the plane of a and b): C₁₁ = 86.0, C₁₂ = 59.0, C₁₃ = 57.4, C₃₃ = 75.0, C₄₄ = 18.1, C₆₆ = 31.3.", "A polycrystal, by Hill's mean: bulk modulus 65.8 GPa, shear modulus 17.3 GPa, Young's modulus 47.7 GPa, Poisson's ratio 0.38."]}, "run_times": {"this_calculation": ["The learned potential PET-OMat, finite-difference Hessian to precondition DFT's relaxation, 5 runs (8 atoms): 7 to 14 s each on 4 vCPUs, summing to 44 s.", "VASP, optB86b-vdW relaxation in a fixed cell for the elastic constants, 5 runs (8 atoms, 288 k-points): from 83 s (2 steps) to 8.1 min (4 steps) on 16 vCPUs (AMD EPYC), summing to 22 min.", "VASP, optB86b-vdW single point for the elastic constants (8 atoms, 288 k-points): 94 s on 16 vCPUs (AMD EPYC).", "Together these used 6.4 vCPU-hours."]}}